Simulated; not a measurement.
{"material": "amorphous C₄₂Si₄₂N₁₆ at 2.716 g/cm³", "nominal_atomic_percent": {"C": 42.0, "N": 16.0, "Si": 42.0}, "how_its_cells_were_made": "Learned potentials (NEPs) cooled 6 melts of about 100 atoms (starting temperature 3700 to 4400 K) at 8.2 to 39 K/ps, at the stated density. Of several coolings of each, the amorphous one of lowest energy was annealed by the learned potential PET-MAD. The amorphous ones were 6 from NEP89. VASP, in r²SCAN+rVV10 without spin, then relaxed each glass's atoms at 0 K. Springs hindered gas molecules from forming while it was hot. The density is an input. So fast a quench leaves far more dangling bonds than a real film has, and the composition may really crystallise or unmix.", "cell": "Number 4 of 6. One cell's values scatter about the glass's.", "atoms_in_the_cell": {"C": 42, "N": 16, "Si": 42}, "structure": {"method": "A learned potential's quench, last relaxed in r²SCAN+rVV10 by our DFT code.", "cubic_cell_side_angstrom": 10.527, "positions_angstrom": {"C": [[0.41, 8.81, 3.35], [8.39, 8.9, 6.69], [3.98, 9.81, 3.15], [5.32, 5.71, 5.42], [3.58, 8.02, 8.4], [6.27, 7.19, 1.82], [8.8, 9.25, 1.15], [1.79, 2.49, 9.56], [8.54, 7.44, 4.01], [4.54, 8.97, 8.09], [3.35, 6.86, 7.56], [5.38, 9.47, 3.63], [7.17, 10.48, 8.45], [3.8, 1.66, 7.55], [7.12, 7.71, 9.66], [3.27, 0.63, 3.57], [1.74, 6.04, 9.2], [9.34, 1.01, 4.34], [8.76, 4.47, 9.19], [5.17, 8.37, 4.73], [9.09, 1.17, 5.68], [7.7, 1.76, 0.33], [9.96, 5.07, 8.7], [5.6, 10.11, 0.51], [6.14, 1.93, 2.98], [7.97, 6.0, 6.74], [10.39, 1.69, 1.45], [6.08, 0.35, 5.76], [2.69, 5.69, 8.25], [2.48, 10.46, 0.33], [4.2, 1.1, 8.72], [3.19, 4.5, 7.73], [7.65, 4.85, 3.89], [9.79, 1.38, 8.61], [1.95, 0.54, 3.99], [6.81, 6.38, 9.63], [0.6, 5.21, 9.48], [1.18, 10.21, 10.5], [5.99, 7.08, 4.98], [10.16, 3.25, 1.13], [4.35, 2.37, 0.84], [8.44, 0.21, 3.42]], "N": [[0.6, 10.1, 6.47], [3.52, 6.66, 3.23], [2.22, 5.34, 5.26], [9.78, 8.74, 8.92], [0.36, 7.21, 6.75], [1.12, 2.72, 6.55], [4.65, 5.27, 1.03], [0.85, 7.58, 0.67], [10.1, 4.95, 5.48], [3.61, 7.91, 0.77], [2.35, 8.31, 5.25], [0.82, 3.27, 3.76], [7.25, 4.29, 1.24], [0.08, 5.81, 2.81], [2.08, 4.3, 1.37], [3.93, 3.86, 3.36]], "Si": [[2.36, 7.53, 10.12], [4.42, 6.8, 1.74], [1.09, 3.85, 0.02], [7.02, 4.73, 5.66], [8.06, 8.84, 8.53], [6.98, 6.68, 3.42], [9.8, 5.81, 6.96], [8.05, 1.41, 9.04], [6.32, 5.64, 0.73], [2.38, 2.85, 7.8], [5.43, 10.3, 9.11], [0.43, 1.3, 10.01], [10.24, 8.78, 7.21], [5.91, 1.46, 1.06], [7.71, 0.12, 6.6], [1.21, 9.57, 4.83], [1.0, 4.0, 5.31], [3.75, 3.9, 1.57], [4.6, 5.5, 7.12], [6.61, 0.33, 3.89], [3.22, 1.56, 10.24], [3.73, 5.28, 4.33], [0.67, 4.24, 2.36], [8.51, 3.51, 0.29], [9.16, 8.98, 3.07], [6.7, 3.08, 7.31], [7.72, 7.51, 5.74], [5.02, 1.9, 6.13], [1.98, 6.9, 6.16], [0.48, 1.59, 3.37], [3.89, 9.58, 1.19], [8.78, 0.64, 1.5], [9.38, 5.75, 4.07], [3.51, 8.21, 4.03], [7.04, 3.57, 2.79], [6.95, 8.66, 0.77], [0.67, 7.38, 2.34], [10.36, 8.87, 0.05], [10.5, 1.32, 6.88], [7.29, 5.24, 8.28], [4.39, 2.22, 3.78], [5.12, 9.35, 6.31]]}}, "density": {"method": "It's an input.", "g_per_cm3": 2.72}, "pressure": {"method": "The static pressure at that density, in r²SCAN+rVV10 by our DFT code.", "known_error": "It was within 1.5 GPa of VASP's in 19 films. It depends on the quench, and isn't a prediction of a deposited film's stress.", "gpa": -3.6}, "thermal_conductivity": {"method": "Calculated by the harmonic theory of Allen and Feldman, in r²SCAN+rVV10 without spin, by our plane-wave PAW DFT code. That relaxed the cell's atoms again at its volume, to 0.003 eV/Å, and found its force constants by perturbation theory, at 500 eV and the k-point (¼, ¼, ¼). They were interpolated to 4×4×4 wavevectors. The long-ranged forces of the Born charges are left out in this cell, where the filled and empty levels at that k-point, which may be a defect's, lie within 0.5 eV, and the levels there are smeared by 0.05 eV. A mode's diffusivity sums its couplings to the others by the heat flux, and we gave that sum's delta function a Gaussian's standard deviation of 1.8 meV, which is four spacings of the lower half of the modes. The modes have Bose–Einstein statistics, and the structure is frozen at every temperature. Anharmonicity, the long free paths of sound waves, any electrons' heat and a film's interfaces are left out.", "known_error": "It failed its check, and can read far too low. For 17 films of silicon nitride, silicon and carbon at room temperature, it gave a median 0.7 of the measured value, and 0.4 to 1.0 for eight in ten. It told them apart no better than one constant does. Hydrogenated silicon came out at a third of the measured value, and a bulk diamond-like carbon at under a tenth. Three carbon films read 0.8 to 1.5 at room temperature, and 0.4 to 0.9 at 100 K.", "cautions": ["Some of these results are doubtful; see the notes after them."], "at_300_k_w_per_m_k": 1.29, "along_x_y_and_z_at_300_k_w_per_m_k": [1.25, 1.31, 1.3], "by_temperature_w_per_m_k": {"100 K": 0.5, "150 K": 0.806, "200 K": 1.03, "250 K": 1.18, "300 K": 1.29, "400 K": 1.42, "500 K": 1.5, "600 K": 1.54}, "notes_on_the_results": {"cautions": ["In this cell, halving or doubling the Gaussian changes the value at 100 K by 23%."]}}, "run_times": ["r²SCAN+rVV10 relaxation, perturbation theory and Allen–Feldman sums in our DFT code (100 atoms): 496 s on 16 vCPUs (AMD EPYC)."]}